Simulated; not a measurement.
{"step": "SiF3CH3* → CH3* + SiF3*", "face": "ZrSi₂(021)", "about": "Part of a network of reactions for the thermal atomic layer deposition of ZrSi2 on itself. The slab was cut from the crystal at rev-vdW-DF2's lattice (a = 3.698, b = 14.789, c = 3.674 Å), and is 8.9 Å thick, with its lowest 56% of atoms held and Si outermost. In rev-vdW-DF2 it had the lowest surface energy, by only 2.8%, of 36 endings of 9 low-index faces that aren't polar, each in its smallest cell, at chemical potentials midway between those of the film's equilibria with its two neighbouring solids. In rev-vdW-DF2's tests of this slab with Cl, CO and an adatom, a finer k-mesh than the energies' moved an energy of adsorption by up to 0.02 eV (1.3%), a wider cell (where the site was the same) by 0.03 eV (2.3%), and more held layers by 0.10 eV (7.1%), where the percentages are of those energies' mean size. By rev-vdW-DF2's static energies this ending would take up more Si even at the film's Si-poor limit, so a lone fragment here binds to a face that would probably be partly covered.", "method": "Plane-wave PAW DFT in our DFT code. rev-vdW-DF2 made the structures and vibrations, from starts that learned potentials proposed, and r²SCAN+rVV10, optB88-vdW and RPBE are single points on those structures. optB88-vdW is close kin to rev-vdW-DF2, so their agreement shows little, and RPBE has no dispersion, so it binds large fragments too weakly. A star marks what is adsorbed. Each fragment is alone in its cell on a clean face, where a film that grows is crowded and rough. Energies are electronic, with no zero-point energy unless they say so. The slab is Zr18Si36, with its lowest 30 atoms held, in a cell of 0.92 nm² by 27.5 Å, with a dipole correction. Its k-mesh is 2×2 shifted for structures and 3×3 for energies, which are extrapolated from a Gaussian smearing of 0.2 eV. Each energy had a search for lower electronic states. rev-vdW-DF2's also tested for a magnet, and the other methods have spin only where it found one. Wavenumbers are with the slab held still, so by the reduced mass the stretch of a bond to one of its atoms is too low, by up to about half where that atom is much the lighter. Reactants and products are each at their lowest found, and apart, from runs that aren't among those timed here. For a metal complex that any cycle doses, a whole silane, H2, O2, O3 and N2O, that is only among the forms in which it lands from the gas. Free molecules and solids were relaxed in rev-vdW-DF2 too, in cells and meshes of their own, and each method has one cutoff for them and the slab. Atoms count as bonded within 1.22 times the sum of their covalent radii plus 0.1 Å, and hollows of different stacking aren't told apart.", "search": "The learned potential PET-MAD began 18 scans and 40 guesses with the bonds half made, and refined the lowest, which it also tried at 24 other places. Another learned potential climbed from 32 copies of the lowest tops. DFT tried 2 of the lowest paths, and a lower one may exist. Moves between sites and conformers are taken to be faster than the step. One calculator jumped between all these structures, which is the likely cause of any warning on its trajectory's energy.", "known_errors": ["Against 15 barriers of small molecules on Ru, Rh, Ir and NiAl, derived from measurements (three are those of functionals that match molecular beams, one of them RPBE), the mean absolute error was 0.41 eV (46% of the mean size) in rev-vdW-DF2, 0.50 (55%) in r²SCAN+rVV10, 0.35 (39%) in optB88-vdW and 0.16 (18%) in RPBE. On average rev-vdW-DF2 put the 7 from the gas 0.56 eV (77%) too low, the 5 splittings on the surface 0.29 eV (31%) too low and the 3 recombinations 0.28 eV (22%) too high. In rev-vdW-DF2, 29 differences between them of over 0.2 eV (0.87 on average) were 58% off, and 86% had the right sign. So rev-vdW-DF2 missed our pass mark (0.2 eV and 25%, with differences under 50% off and 85% right in sign). RPBE met it. Trends between faces are barely tested. No measured case had a halogen, a precursor or a large ligand, or was on Mo or a silicide.", "A random 162 steps were searched again on PET-MAD alone, about three times as hard and from another seed. In rev-vdW-DF2 its top was over 0.1 eV lower (about 14% of a typical barrier) in 24, and that much higher in 11. Only 10 of the lower ones were converged saddles that lead to the products, and those were at most 0.5 eV lower.", "As a test of the program alone, VASP made r²SCAN+rVV10 single points on the same structures for 1099 steps of smaller fragments without spin. Its barriers differed from our DFT code's by a mean 0.004 eV (0.6% of their mean size), and by at most 0.03."], "outcome": "The top is a saddle that was converged on DFT's forces, with a negative curvature along its mode. DFT relaxations from its two sides gave the structures before and after it. Those could stop at 0.05 eV/Å, so either may be a shelf and no true minimum.", "top_above_the_reactants_eV": {"rev-vdW-DF2": 1.46, "r²SCAN+rVV10": 1.45, "optB88-vdW": 1.52, "RPBE": 1.82, "range": "0.37 eV, 24% of their mean size (0.07 eV without RPBE)"}, "top_above_the_free_molecule_eV": {"rev-vdW-DF2": 1.17, "r²SCAN+rVV10": 1.13, "optB88-vdW": 1.15, "RPBE": 1.93, "range": "0.80 eV, 59% of their mean size (0.04 eV without RPBE)", "signs": "agree"}, "reaction_energy_eV": {"rev-vdW-DF2": -0.93, "r²SCAN+rVV10": -1.1, "optB88-vdW": -0.85, "RPBE": -0.46, "range": "0.64 eV, 77% of their mean size (0.25 eV without RPBE)", "signs": "agree"}, "rates": {"about": "By transition-state theory, at kT/h over the highest in free energy of the top and the two sides, with no tunnelling, diffusion or count of equivalent paths. Where two fragments meet, a constant is per site, and is to be multiplied by both coverages. The adsorbate's atoms vibrate harmonically on a rigid slab, with imaginary modes and those under 50 cm⁻¹ raised to that, which understates the entropy of what is loosely bound.", "°C": [200, 300, 400], "forward": {"rev-vdW-DF2_zero_point_change_to_the_top_eV": -0.04, "rev-vdW-DF2_prefactor_over_the_top_at_300_°C_per_s": "1.2e+11", "log10_rate_constant_per_s": {"rev-vdW-DF2": [-4.0, -1.3, 0.5], "r²SCAN+rVV10": [-4.0, -1.3, 0.5], "optB88-vdW": [-4.7, -1.9, 0.0], "RPBE": [-7.9, -4.6, -2.2], "range": [3.9, 3.3, 2.7], "range_without_RPBE": [0.7, 0.6, 0.5]}}, "backward": {"rev-vdW-DF2_zero_point_change_to_the_top_eV": -0.01, "rev-vdW-DF2_prefactor_over_the_top_at_300_°C_per_s": "2.5e+12", "log10_rate_constant_per_s": {"rev-vdW-DF2": [-12.9, -8.5, -5.4], "r²SCAN+rVV10": [-14.7, -9.9, -6.6], "optB88-vdW": [-12.8, -8.4, -5.3], "RPBE": [-11.8, -7.6, -4.6], "range": [2.9, 2.3, 2.0], "range_without_RPBE": [1.9, 1.5, 1.3]}}, "from_the_gas": {"about": "Of an ideal gas that is trapped at every collision, and then either leaves or takes this step, on 15 sites a nm².", "collisions_per_site_and_s_at_10_Pa": [8100.0, 7300.0, 6800.0], "log10_chance_per_collision": {"rev-vdW-DF2": [-16.9, -14.6, -13.0], "r²SCAN+rVV10": [-16.5, -14.3, -12.7], "optB88-vdW": [-16.7, -14.4, -12.8], "RPBE": [-25.0, -21.3, -18.6], "range": [8.5, 7.0, 5.9], "range_without_RPBE": [0.4, 0.3, 0.3]}}}, "in_rev-vdW-DF2": {"apart": {"SiF3CH3*": "no bond to the slab", "CH3*": "C to 1 Si and 1 Zr; H to 1 Zr", "SiF3*": "F to 1 Zr; Si to 1 Si and 1 Zr"}, "along_the_path": {"before": {"eV_against_the_top_on_the_structures_mesh": -1.38, "parting_C1–Si5_Å": 1.83, "bonded": "no bond to the slab"}, "top": {"eV_against_the_top_on_the_structures_mesh": 0.0, "parting_C1–Si5_Å": 2.2, "bonded": "C to 1 Si; Si to 1 Si and 1 Zr; F to 1 Zr"}, "after": {"eV_against_the_top_on_the_structures_mesh": -0.53, "parting_C1–Si5_Å": 3.12, "bonded": "C to 1 Si and 1 Zr; Si to 1 Si; F to 1 Zr"}}, "at_the_top": {"bonds_to_the_slab_Å": {"C1–Si(s)": [2.27], "Si5–Si(s)": [2.28], "Si5–Zr(s)": [3.2], "F7–Zr(s)": [2.34]}, "own_bonds_Å": {"C1–H2": 1.1, "C1–H3": 1.1, "C1–H4": 1.1, "C1–Si5": 2.2, "Si5–F6": 1.6, "Si5–F7": 1.69, "Si5–F8": 1.6}, "bader_charge_e": -0.6, "bader_charges_e": {"C1": -0.56, "H2": 0.06, "H3": 0.04, "H4": 0.04, "Si5": 2.4, "F6": -0.85, "F7": -0.88, "F8": -0.85}, "work_function_eV": {"clean": 4.95, "with_it": 5.08}, "d_band_centre_of_the_bonded_atoms_when_clean_eV": 1.31, "largest_move_of_a_slab_atom_Å": 0.24, "wavenumbers_cm-1": "188i 41 70 84 99 146 178 232 273 316 340 364 449 586 671 698 806 896 1172 1366 1388 2923 3004 3064", "structure_Å": "C1 0.00 0.00 2.26; H2 0.24 -0.29 3.29; H3 -1.09 0.09 2.17; H4 0.50 0.96 2.08; Si5 0.92 -1.97 1.93; F6 2.21 -1.60 2.79; F7 1.45 -3.47 1.34; F8 -0.23 -2.59 2.87; Si(s) 0.41 -0.67 0.12; Zr(s) 0.97 -3.38 -0.94"}}, "notes": ["SiF3CH3* is taken as it lands from the gas, with no full bond from its Si to the slab. A form with one may be much lower, and may be the one in which it lands on another face.", "In RPBE the reactant lies above the free molecule at this structure, so that method's rates here mean little."], "run_times": ["a search for a fragment's poses with the learned potential PET-MAD (62 atoms): 371 s on 16 vCPUs (AMD EPYC).", "a search for a step's saddles with the learned potential PET-MAD (62 atoms): 1,015 s on 16 vCPUs (Intel Xeon).", "rev-vdW-DF2 search for a saddle and its ends in our DFT code, with the learned potential PET-MAD choosing the steps (62 atoms): 476 s on 16 vCPUs (AMD EPYC).", "rev-vdW-DF2 relaxation of a slab in our DFT code (54 atoms): 18 s on 16 vCPUs (AMD EPYC).", "rev-vdW-DF2 single point on a slab in our DFT code, with a search for lower electronic states, 3 runs (54 to 62 atoms): 10 to 330 s each on 16 vCPUs (AMD EPYC, Intel Xeon).", "r²SCAN+rVV10 single point on a slab in our DFT code, with a search for lower electronic states, 2 runs (54 to 62 atoms): 84 to 227 s each on 16 vCPUs (AMD EPYC, Intel Xeon).", "optB88-vdW single point on a slab in our DFT code, with a search for lower electronic states, 2 runs (54 to 62 atoms): 47 to 75 s each on 16 vCPUs (Intel Xeon).", "RPBE single point on a slab in our DFT code, with a search for lower electronic states, 2 runs (54 to 62 atoms): 28 to 42 s each on 16 vCPUs (Intel Xeon).", "searches for saddles and their ends with a learned potential, and not DFT (62 atoms): 24 s on one shared H100.", "rev-vdW-DF2 force constants of an adsorbate by finite differences in our DFT code, 2 runs (62 atoms): 298 to 495 s each on 16 vCPUs (Intel Xeon)."]}